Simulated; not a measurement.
{"formula": "SrCaAg2P2", "space_group": "P-3m1", "property": "band gap under pressure", "method": {"name": "r²SCAN, from cells of slightly less and more volume with the shape and atoms relaxed, at 0 K", "program": "dft", "known_error": "In our tests of r²SCAN on nine mostly stiff crystals without moments, the gap's dE/d ln V was on average 1.0 eV from the measured one and its dE/dP 7 meV per GPa, though a soft crystal's error per GPa can be many times that."}, "caution": "Some of these results are doubtful; see the notes after them.", "structure": {"cell": {"a": 4.366, "c": 8.008}, "sites": [["Sr", "1a", 0, 0, 0], ["Ca", "1b", 0, 0, 0.5], ["Ag", "2d", "1/3", "2/3", 0.2678], ["P", "2d", "1/3", "2/3", 0.7399]], "relaxed_in": "r²SCAN", "starting_structure": "a calculated one from the Open Quantum Materials Database"}, "values": {"gap_slope_with_pressure_meV_per_GPa": null, "gap_slope_with_log_volume_eV": null, "least_direct_gap_slope_with_log_volume_eV": -3.3, "hydrostatic_bulk_modulus_GPa": 61.0}, "ground_state": {"method": "r²SCAN", "program": "dft", "energy_above_hull_meV_per_atom": 11, "band_gap_eV": 0.54, "magnetic_order": "none"}, "notes_on_the_results": {"notes": ["With 2% less and more volume (steps of 0.02 in ln V), and the shape and atoms relaxed, the pressure changes by +1.27 and −1.17 GPa, which is a bulk modulus of 61.0 GPa. Each 1% of volume changes a by 0.21% and c by 0.57%.", "The r²SCAN gap changes by −28 meV when squeezed and by −3 meV when stretched. Those make no single slope, as the bottom of the conduction bands moves to another k-point when stretched. The squeezed side alone gives a dE/d ln V of 1.42 eV and the stretched side −0.17, and neither counts as a result.", "The least direct gap changes by +64 meV when squeezed and by −68 meV when stretched, so its dE/d ln V is −3.30 eV and its dE/dP is 54.1 meV per GPa.", "The remaining notes are on the crystal's structure and ground state.", "At its size, the gap in r²SCAN is typically 20 to 40% too narrow, by our tests, and can be under half the real one."]}, "run_times": {"this_property": ["r²SCAN relaxation in a fixed cell, 5 runs (6 atoms, 375 k-points): from 14 s (4 steps) to 19 s (3 steps) on 4 vCPUs (AMD EPYC), summing to 83 s.", "r²SCAN single point with band energies, 3 runs (6 atoms, 196 k-points): from 11 s (bands at 46 k-points) to 13 s (bands at 47 k-points) on 4 vCPUs (AMD EPYC), summing to 36 s.", "Together these used 7.9 vCPU-minutes."]}}